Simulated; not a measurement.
{"material": "amorphous C₅₁H₂₉Si₁₅O₅ at 2.197 g/cm³", "family": "covalent amorphous films", "design": {"base": "C", "second": "Si", "second_percent": 15, "third": "H", "third_percent": 29, "fourth": "O", "fourth_percent": 5, "packing": 87}, "nominal_atomic_percent": {"C": 51.0, "H": 29.0, "O": 5.0, "Si": 15.0}, "method": "One cell of this glass, which learned potentials quenched from the melt and DFT then relaxed. One cell's values scatter about the glass's. Springs hindered gas molecules from forming while it was hot, and O from bonding to C or H. The density is an input. So fast a quench leaves far more dangling bonds than a real film has, and the composition may really crystallise or unmix. VASP then calculated the cells in r²SCAN+rVV10 at one k-point, without spin. A cell counts as relaxed if no force is over 0.15 eV/Å. A learned potential proposes how the ions follow a strain or a field, and directions in which it slides are pinned. That can leave one cell's modulus a fifth too high. The moduli are Voigt's averages, an upper bound. Neighbours are counted within 0.4 Å of the sum of their covalent radii but not across four-membered rings, and their means are over the atoms other than hydrogen. The mean bond length averages each kind of bond's median, and leaves out bonds to hydrogen. The formation energy is from the elements' crystals and molecules, whose runs had their own cutoff and k-meshes, with no correction. The electrons' responses are plain r²SCAN's. The spectrum is of independent electrons on a finer mesh, with the empty bands raised by HSE06's shift. The index is at 633 nm, from ε∞ in a finite field, with that spectrum's dispersion. A defect's absorption can pull a cell's index below √ε∞.", "check_against_measurements": {"summary": "Against measurements on deposited films, at their measured densities, this method's mean error, and its root-mean-square error in a change, were: Young's modulus 15% high and 31% (9 cases, and 4 with no value); index 31% high and 76% (10 cases, and 7 with no value); dielectric constant κ 4% low and 23% (13 cases, and 1 with no value). Over amorphous materials of all sorts, they were 1% high and 2% for 50 bond lengths, and 1% high and 13% for 53 coordination numbers. The index did no better than predicting no change. No formation energy or thermal conductivity was compared.", "properties": {"Young's modulus": {"bar": "missed, with an error in a change of 31%, against a bar of 22% and 143% for predicting no change", "least_change_taken_as_resolved": "37%"}, "dielectric constant κ": {"bar": "missed, with an error in a change of 23%, against a bar of 15% and 40% for predicting no change", "least_change_taken_as_resolved": "27%"}, "mean bond length": {"bar": "missed, with an error in a change of 2.7% among films, against a bar of 2% and 22% for predicting no change", "least_change_taken_as_resolved": "4%"}, "mean coordination number": {"bar": "missed, with an error in a change of 13% (15% among films), against a bar of 10% and 69% for predicting no change", "least_change_taken_as_resolved": "17%"}}, "failed": {"refractive index": "an error in a change of 76%, against a bar of 3.5% and 18% for predicting no change"}}, "atoms_in_the_cell": {"C": 64, "H": 36, "O": 7, "Si": 19}, "density_g_per_cm3": 2.197, "youngs_modulus_gpa": 153.471, "mean_coordination": 3.4, "mean_bond_length_angstrom": 1.664, "formation_energy_ev_per_atom": -0.047, "pressure_gpa": 3.216, "bulk_modulus_gpa": 109.606, "shear_modulus_gpa": 60.582, "hse06_gap_between_levels_at_gamma_ev": 0.234, "failures": ["It gave no response to a field. Its gap in r²SCAN is under 0.25 eV, which is too narrow for a finite field."], "structure_from_the_learned_potential": {"cubic_cell_side_angstrom": 10.312, "positions_angstrom": {"C": [[1.165, 7.363, 0.774], [6.49, 0.324, 3.192], [9.832, 5.414, 5.081], [1.223, 0.251, 3.984], [3.648, 0.775, 4.539], [1.259, 9.375, 6.815], [1.095, 4.502, 8.778], [5.1, 7.002, 1.118], [1.984, 3.57, 9.521], [1.453, 7.622, 2.174], [1.696, 1.339, 0.525], [1.724, 8.195, 6.241], [0.01, 0.772, 3.23], [7.811, 0.748, 8.111], [7.271, 7.8, 4.407], [1.539, 6.164, 0.16], [1.846, 2.449, 4.983], [9.6, 1.875, 6.69], [7.82, 7.125, 10.262], [8.132, 0.385, 9.528], [5.408, 9.589, 9.043], [0.741, 8.261, 8.854], [1.92, 3.812, 2.103], [4.037, 8.888, 8.888], [2.875, 7.309, 4.232], [0.015, 2.612, 7.717], [2.22, 5.707, 6.532], [1.896, 4.708, 5.688], [0.495, 3.616, 2.085], [0.696, 8.525, 2.874], [0.544, 1.715, 8.673], [9.224, 1.21, 4.276], [0.584, 4.392, 5.244], [0.713, 9.42, 8.062], [2.717, 7.156, 2.794], [0.526, 3.021, 5.051], [4.075, 6.57, 4.779], [2.216, 1.18, 4.561], [5.537, 10.107, 5.856], [2.905, 2.796, 2.023], [0.508, 8.372, 10.272], [7.307, 8.246, 7.343], [2.921, 1.65, 1.29], [7.251, 0.676, 0.359], [9.134, 0.607, 7.344], [2.121, 8.265, 4.852], [7.258, 6.836, 3.189], [8.702, 4.965, 4.165], [8.448, 5.899, 2.994], [1.589, 6.969, 6.94], [4.739, 7.18, 6.002], [1.395, 2.183, 9.659], [4.339, 0.505, 5.74], [1.348, 9.176, 3.986], [4.124, 0.743, 1.366], [1.104, 7.03, 8.271], [3.53, 9.65, 1.593], [2.776, 3.52, 5.428], [1.191, 5.891, 9.137], [10.023, 9.444, 0.392], [0.157, 3.994, 7.902], [10.218, 0.301, 8.465], [9.742, 2.092, 5.351], [9.416, 10.23, 9.664]], "H": [[9.356, 6.454, 2.752], [10.273, 4.362, 1.491], [4.788, 6.56, 3.946], [3.864, 5.519, 4.904], [0.011, 6.296, 4.658], [8.829, 0.297, 4.74], [3.494, 3.74, 4.63], [8.398, 8.227, 7.335], [3.784, 8.671, 7.85], [0.081, 3.647, 3.091], [3.122, 5.5, 7.093], [7.448, 1.766, 8.044], [3.868, 3.097, 2.416], [9.11, 10.094, 6.636], [9.439, 5.762, 6.041], [3.371, 3.231, 6.296], [2.894, 3.433, 8.908], [8.221, 5.294, 2.109], [3.816, 6.048, 9.154], [3.849, 0.842, 6.658], [3.071, 9.245, 0.696], [2.99, 6.139, 2.513], [8.016, 3.404, 0.448], [7.788, 4.845, 4.726], [4.456, 6.64, 6.904], [2.698, 9.803, 2.281], [8.273, 8.22, 4.561], [1.609, 0.29, 0.263], [3.187, 9.448, 9.264], [1.292, 10.287, 6.24], [7.804, 6.048, 10.052], [6.408, 6.171, 3.338], [4.349, 8.182, 6.137], [8.933, 3.972, 3.788], [9.797, 4.665, 7.397], [8.835, 7.489, 10.2]], "O": [[5.755, 3.659, 5.298], [6.989, 3.54, 7.952], [5.122, 2.133, 9.364], [5.445, 4.436, 2.616], [5.807, 4.505, 10.277], [6.963, 5.635, 6.465], [4.81, 4.302, 7.726]], "Si": [[2.582, 4.726, 0.719], [5.829, 3.21, 3.694], [6.428, 9.902, 7.453], [4.568, 7.239, 9.604], [6.859, 7.563, 1.482], [6.007, 9.237, 4.251], [5.429, 0.729, 10.213], [6.146, 4.289, 6.728], [4.882, 5.134, 1.197], [7.339, 9.791, 1.805], [5.665, 3.585, 8.964], [0.151, 1.827, 1.655], [4.806, 1.144, 3.105], [7.627, 1.823, 3.38], [6.605, 7.186, 6.04], [4.347, 8.189, 2.4], [9.668, 9.581, 2.194], [8.214, 2.106, 1.142], [6.637, 7.866, 9.009]]}}, "structure_relaxed_by_dft": {"cubic_cell_side_angstrom": 10.312, "positions_angstrom": {"C": [[1.171, 7.378, 0.782], [6.502, 0.322, 3.187], [9.924, 5.444, 4.99], [1.236, 0.24, 3.988], [3.653, 0.746, 4.565], [1.268, 9.377, 6.813], [1.039, 4.54, 8.788], [5.11, 6.997, 1.111], [1.94, 3.597, 9.529], [1.445, 7.632, 2.192], [1.682, 1.367, 0.535], [1.741, 8.191, 6.252], [0.021, 0.78, 3.229], [7.81, 0.746, 8.111], [7.303, 7.774, 4.408], [1.557, 6.193, 0.169], [1.853, 2.413, 5.022], [9.595, 1.893, 6.688], [7.823, 7.105, 10.252], [8.13, 0.411, 9.531], [5.42, 9.56, 9.047], [0.737, 8.282, 8.858], [1.886, 3.85, 2.106], [4.032, 8.87, 8.879], [2.881, 7.299, 4.244], [0.003, 2.642, 7.709], [2.223, 5.689, 6.581], [1.917, 4.679, 5.741], [0.428, 3.678, 1.971], [0.662, 8.5, 2.904], [0.564, 1.721, 8.66], [9.238, 1.205, 4.276], [0.631, 4.386, 5.207], [0.716, 9.436, 8.059], [2.73, 7.177, 2.797], [0.546, 3.015, 5.024], [4.082, 6.544, 4.777], [2.218, 1.156, 4.583], [5.539, 10.082, 5.86], [2.853, 2.806, 2.112], [0.518, 8.4, 10.278], [7.329, 8.246, 7.337], [2.896, 1.685, 1.334], [7.236, 0.7, 0.366], [9.134, 0.62, 7.339], [2.125, 8.244, 4.863], [7.269, 6.814, 3.183], [8.724, 4.976, 4.183], [8.43, 5.843, 2.97], [1.594, 6.971, 6.961], [4.764, 7.13, 6.014], [1.4, 2.19, 9.646], [4.336, 0.496, 5.761], [1.33, 9.165, 4.004], [4.104, 0.764, 1.38], [1.088, 7.048, 8.272], [3.513, 9.662, 1.589], [2.791, 3.475, 5.5], [1.171, 5.907, 9.138], [10.037, 9.473, 0.395], [0.106, 4.012, 7.891], [10.222, 0.32, 8.459], [9.748, 2.101, 5.34], [9.419, 10.255, 9.667]], "H": [[9.338, 6.365, 2.648], [0.01, 4.323, 1.187], [4.795, 6.536, 3.945], [3.863, 5.491, 4.903], [0.131, 6.249, 4.45], [8.828, 0.297, 4.751], [3.514, 3.701, 4.707], [8.425, 8.26, 7.305], [3.774, 8.7, 7.83], [10.209, 3.929, 2.878], [3.127, 5.504, 7.152], [7.426, 1.758, 8.025], [3.808, 3.076, 2.562], [9.114, 10.105, 6.624], [9.617, 5.915, 5.933], [3.373, 3.165, 6.368], [2.839, 3.497, 8.892], [8.148, 5.198, 2.126], [3.8, 6.013, 9.209], [3.846, 0.824, 6.693], [3.032, 9.277, 0.69], [2.963, 6.145, 2.512], [8.036, 3.428, 0.445], [7.845, 4.931, 4.81], [4.472, 6.594, 6.919], [2.696, 9.783, 2.305], [8.303, 8.21, 4.569], [1.628, 0.308, 0.288], [3.196, 9.443, 9.278], [1.316, 10.289, 6.238], [7.778, 6.027, 10.034], [6.414, 6.159, 3.35], [4.393, 8.142, 6.156], [8.886, 3.942, 3.87], [9.736, 4.675, 7.375], [8.851, 7.446, 10.19]], "O": [[5.788, 3.709, 5.291], [6.978, 3.508, 7.974], [5.069, 2.109, 9.338], [5.455, 4.448, 2.634], [5.787, 4.466, 10.294], [7.016, 5.624, 6.533], [4.806, 4.309, 7.728]], "Si": [[2.579, 4.743, 0.709], [5.834, 3.221, 3.705], [6.438, 9.887, 7.441], [4.577, 7.222, 9.591], [6.87, 7.53, 1.475], [6.004, 9.206, 4.239], [5.403, 0.716, 10.207], [6.163, 4.292, 6.75], [4.881, 5.137, 1.211], [7.321, 9.774, 1.796], [5.637, 3.559, 8.968], [0.163, 1.862, 1.682], [4.804, 1.119, 3.116], [7.629, 1.812, 3.384], [6.643, 7.162, 6.047], [4.336, 8.19, 2.373], [9.653, 9.585, 2.203], [8.213, 2.12, 1.126], [6.661, 7.865, 8.998]]}}, "run_times": ["melt and quenches on learned NEPs in LAMMPS, and an anneal on PET-MAD-S 1.6, 6 runs (123 to 126 atoms): 6,623 to 7,462 s each on 4 vCPUs (AMD EPYC).", "r²SCAN+rVV10 relaxation in VASP, 6 runs (123 to 126 atoms): 415 to 905 s each on 16 vCPUs (AMD EPYC, Intel Xeon).", "a step, with no result, 4 runs: 58 to 7,009 s each on 16 vCPUs (AMD EPYC, Intel Xeon).", "r²SCAN+rVV10 elastic constants in VASP, 6 runs (123 to 126 atoms): 597 to 1,417 s each on 16 vCPUs (AMD EPYC, Intel Xeon).", "HSE06 levels in VASP, 4 runs (123 to 126 atoms): 83 to 623 s each on 16 vCPUs (AMD EPYC, Intel Xeon).", "r²SCAN optical spectrum in VASP, 4 runs (123 to 126 atoms): 438 to 669 s each on 16 vCPUs (AMD EPYC, Intel Xeon)."]}